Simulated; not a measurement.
{"formula": "C5H6N6S4", "space_group": "P-1", "property": "electric field gradients and quadrupole couplings", "method": {"name": "r²SCAN+rVV10", "program": "dft", "known_error": "In our tests on 74 crystals, 83 quadrupole couplings of various elements lay typically 10% from the measured ones, and within 25% four times in five, though small ones can be far off."}, "notes": ["The gradients are for atoms at rest. Vzz is the tensor's principal value of largest size. A coupling is the size of eQVzz/h, for the isotope's tabulated quadrupole moment Q (Stone, IAEA, INDC(NDS)-0833, 2021). A site's number counts its element's sites in the structure's order.", "Our tests had no ²H, and no ¹⁴N in a molecule. Where water or a CH₃, NH₃ or NH₄ group turns, a measured coupling is an average, and can be far smaller.", "The remaining notes are on the crystal's structure and ground state.", "In a crystal of molecules, the gap in r²SCAN+rVV10 was typically 35 to 45% narrower than by G₀W₀ in our tests."], "caution": "Some of these results are doubtful; see the notes after them.", "values": {"sites": {"C1": {"Vzz_1e21_V_per_m2": -2.0, "asymmetry": 0.53}, "C2": {"Vzz_1e21_V_per_m2": 1.31, "asymmetry": 0.42}, "C3": {"Vzz_1e21_V_per_m2": -1.85, "asymmetry": 0.51}, "C4": {"Vzz_1e21_V_per_m2": 2.68, "asymmetry": 0.89}, "C5": {"Vzz_1e21_V_per_m2": 1.7, "asymmetry": 0.3}, "H1": {"Vzz_1e21_V_per_m2": 2.69, "asymmetry": 0.04, "isotope": "2H", "quadrupole_coupling_size_MHz": 0.186, "highest_NQR_line_MHz": 0.141}, "H2": {"Vzz_1e21_V_per_m2": 2.67, "asymmetry": 0.05, "isotope": "2H", "quadrupole_coupling_size_MHz": 0.185, "highest_NQR_line_MHz": 0.141}, "H3": {"Vzz_1e21_V_per_m2": 2.8, "asymmetry": 0.2, "isotope": "2H", "quadrupole_coupling_size_MHz": 0.193, "highest_NQR_line_MHz": 0.155}, "H4": {"Vzz_1e21_V_per_m2": 2.87, "asymmetry": 0.22, "isotope": "2H", "quadrupole_coupling_size_MHz": 0.198, "highest_NQR_line_MHz": 0.16}, "H5": {"Vzz_1e21_V_per_m2": 2.97, "asymmetry": 0.2, "isotope": "2H", "quadrupole_coupling_size_MHz": 0.205, "highest_NQR_line_MHz": 0.164}, "H6": {"Vzz_1e21_V_per_m2": 3.64, "asymmetry": 0.17, "isotope": "2H", "quadrupole_coupling_size_MHz": 0.252, "highest_NQR_line_MHz": 0.2}, "N1": {"Vzz_1e21_V_per_m2": 7.9, "asymmetry": 0.58, "Vzz_axis": "at 44° to its shortest bond (to C)", "isotope": "14N", "quadrupole_coupling_size_MHz": 3.9, "highest_NQR_line_MHz": 3.49}, "N2": {"Vzz_1e21_V_per_m2": 7.68, "asymmetry": 0.6, "Vzz_axis": "at 42° to its shortest bond (to C)", "isotope": "14N", "quadrupole_coupling_size_MHz": 3.8, "highest_NQR_line_MHz": 3.41}, "N3": {"Vzz_1e21_V_per_m2": -8.65, "asymmetry": 0.45, "Vzz_axis": "at 46° to its shortest bond (to C)", "isotope": "14N", "quadrupole_coupling_size_MHz": 4.28, "highest_NQR_line_MHz": 3.69}, "N4": {"Vzz_1e21_V_per_m2": -6.94, "asymmetry": 0.53, "Vzz_axis": "at 82° to the line to its nearest atom, an H", "isotope": "14N", "quadrupole_coupling_size_MHz": 3.43, "highest_NQR_line_MHz": 3.03}, "N5": {"Vzz_1e21_V_per_m2": -9.49, "asymmetry": 0.23, "Vzz_axis": "at 47° to its shortest bond (to C)", "isotope": "14N", "quadrupole_coupling_size_MHz": 4.69, "highest_NQR_line_MHz": 3.78}, "N6": {"Vzz_1e21_V_per_m2": -8.06, "asymmetry": 0.39, "Vzz_axis": "at 84° to the line to its nearest atom, an H", "isotope": "14N", "quadrupole_coupling_size_MHz": 3.98, "highest_NQR_line_MHz": 3.38}, "S1": {"Vzz_1e21_V_per_m2": 15.9, "asymmetry": 0.94, "isotope": "33S", "quadrupole_coupling_size_MHz": 26.7, "highest_NQR_line_MHz": 15.2}, "S2": {"Vzz_1e21_V_per_m2": 16.5, "asymmetry": 0.84, "isotope": "33S", "quadrupole_coupling_size_MHz": 27.7, "highest_NQR_line_MHz": 15.4}, "S3": {"Vzz_1e21_V_per_m2": -26.2, "asymmetry": 0.62, "isotope": "33S", "quadrupole_coupling_size_MHz": 44.0, "highest_NQR_line_MHz": 23.3}, "S4": {"Vzz_1e21_V_per_m2": -27.1, "asymmetry": 0.61, "isotope": "33S", "quadrupole_coupling_size_MHz": 45.5, "highest_NQR_line_MHz": 24.1}}}, "structure": {"cell": {"a": 5.373, "b": 7.089, "c": 13.403, "alpha": 82.73, "beta": 88.88, "gamma": 75.85}, "sites": [["C", "2i", 0.0946, 0.3148, 0.3279], ["C", "2i", 0.1324, 0.0621, 0.7641], ["C", "2i", 0.1437, 0.8043, 0.3784], ["C", "2i", 0.1693, 0.1853, 0.9492], ["C", "2i", 0.1799, 0.5013, 0.8089], ["H", "2i", 0.0382, 0.7578, 0.0587], ["H", "2i", 0.2128, 0.1286, 0.0282], ["H", "2i", 0.2244, 0.1739, 0.4644], ["H", "2i", 0.2828, 0.6837, 0.5178], ["H", "2i", 0.4405, 0.1256, 0.3648], ["H", "2i", 0.505, 0.6549, 0.4193], ["N", "2i", 0.0973, 0.1198, 0.5972], ["N", "2i", 0.1417, 0.5994, 0.6444], ["N", "2i", 0.2522, 0.0464, 0.679], ["N", "2i", 0.2776, 0.211, 0.3917], ["N", "2i", 0.2919, 0.4965, 0.7219], ["N", "2i", 0.3322, 0.7216, 0.4449], ["S", "2i", 0.1373, 0.3572, 0.1984], ["S", "2i", 0.194, 0.8281, 0.2493], ["S", "2i", 0.2776, 0.9736, 0.8813], ["S", "2i", 0.3266, 0.3858, 0.9227]], "relaxed_in": "r²SCAN+rVV10", "starting_structure": "a measured one from the Crystallography Open Database"}, "ground_state": {"method": "r²SCAN+rVV10", "program": "dft", "energy_above_hull_meV_per_atom": 240, "magnetic_order": "none"}, "notes_on_the_results": {"notes": ["By Löwdin's projections, N3's p orbital along the axis of Vzz holds 1.52 electrons, and the two across it 1.11 each on average; N5's p orbital along the axis of Vzz holds 1.55 electrons, and the two across it 1.09 each on average; N6's p orbital along the axis of Vzz holds 1.67 electrons, and the two across it 1.28 each on average. These counts move charge from anions to cations, so they compare only between sites with like neighbours, and to about 0.03 electron. In our tests such counts followed large changes of a gradient, but not always those of about 10%.", "Where the asymmetry is near 1, Vzz's sign and axis say little.", "The remaining notes are on the crystal's structure and ground state.", "Its volume ends 5% smaller than in the measured structure from which it began. The calculation leaves out thermal and zero-point expansion."]}, "run_times": {"this_property": ["r²SCAN+rVV10 single point with electric field gradients (42 atoms, 100 k-points): 21 s on 16 vCPUs (AMD EPYC).", "r²SCAN+rVV10 single point (42 atoms, 100 k-points): 33 s on 16 vCPUs (AMD EPYC).", "Together these used 14 vCPU-minutes."]}}